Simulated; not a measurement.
{"film": "amorphous In–Zn oxide (In:Zn = 2:1)", "defect": "one H in an oxygen vacancy", "series": "Single H atoms in oxygen vacancies in amorphous In–Zn oxide (In:Zn = 2:1), from site to site", "method": "Plane-wave PAW DFT in our DFT code, at the one k-point (¼, ¼, ¼) and at the film's own fixed lattice. r²SCAN found the structures, with the middle of a smooth cutoff at 330 eV in the searches and then at 540 eV. HSE06, DD-PBE0 and HISS are single points at those structures, at 510 eV. DD-PBE0 has 1/ε∞ = 0.246 of exact exchange, by the film's calculated ε∞, and HISS is a double range-separated hybrid. An even number of electrons was relaxed without spin, and then tested for a lower magnetic state in r²SCAN, but in the hybrids only at saddles with a narrow gap. \"HSE06, relaxed\" is no single point, but has each structure converged again in HSE06. At each charge DFT relaxed starting structures about the site, and for a full shell that stayed there a learned potential proposed more. The lowest form at the site was taken, which needn't be the lowest in the cell. Where hops were searched, it then settled, step by step, into any lower minimum that it reaches with its electrons kept, either over less than 0.2 eV or, if that minimum is no hop away, by a way no higher than its lowest hop. Values are for the settled form unless they say otherwise. Only forms with the H on metal were searched, and a hydroxyl beside trapped electrons may lie lower. Further electrons count as the defect's if a metal within 4.2 Å of the H has a good share of them, so their trap may be a new bond beside it. Some starts at −1 moved metals or an O by 1 to 3 Å to make room for one, and how fast such a form arises is unknown. The learned potential followed up only the first round of those starts, and only where that gave a new or lower form. A formation energy has the Fermi level at the conduction edge, counts O from ½O₂ and H from ½H₂ at rest, and has Kumagai and Oba's correction for a charge's images. A level (q/q′) is the Fermi level at which those charges tie. Levels are counted from the same method's conduction edge in the perfect cell, with its atoms at rest, so a negative one is in the gap and a positive one in the band. That edge is at Γ, from a 2×2×2 mesh. Electrons that spread over more than a quarter of the atoms are the band's, and give no value. Atoms' shares and charges, lengths and harmonic wavenumbers are r²SCAN's. A free energy adds the ideal gas and three modes for each atom that comes or goes, and no other change in the film's vibrations or edges. To see whether the glass itself had relaxed, each full shell's form was undone, with any missing O put back in the best of up to 25 holes. A form one hop away wasn't, and may include such a gain. It's the end of one of the lowest few hops, and others may end lower. In, Ga and Zn count as bonded to O within 2.65, 2.35 and 2.5 Å, and to H within 2.45, 2.2 and 2.25. A bond to O is broken or made if it passes that by 0.15 Å on both sides. Coordinates are in Å from the O, the vacant site, the H or the middle of two H.", "film's_making": "The film is modelled by 8 cubic, periodic and stoichiometric cells of 168 atoms, with no surface and no hydrogen of their own. A learned potential cooled each from a melt, at 30 K/ps from 1,900 to 700 K, at no pressure. Most compositions were cooled more slowly, but those like this one then tend to crystallise. r²SCAN relaxed the cells to zero pressure, though a cube keeps a shear stress of about 1 GPa, and aged them: it put a vacancy (neutral, and +2) or a proton at each O, or a hydride beside each metal atom, relaxed, undid that and relaxed again, and kept any form that was over 0.04 eV lower with no O–O or metal–metal bond. A wider search can still find lower ones. A sputtered or ALD film isn't made so, and its structure may differ.", "known_errors": "At 34 sites r²SCAN's search was repeated with twice the effort and another seed. Of their 60 forms, 49 kept their energy within 0.05 eV. Seven came out lower, by up to 0.4 eV (about 30% of r²SCAN's gap), and four higher, by up to 0.75. Forms in five compositions were relaxed again in cells eight times as large, in r²SCAN at the lower cutoff and with no new search. Some bare vacancies then gave their electrons to the band, and fell by 0.4 to 1.5 eV (30% of r²SCAN's gap or more), so the small cell can hold forms that a film wouldn't. They were all three neutral ones whose filled level lay within 0.3 eV of the conduction edge, three of 13 from there to 0.7, and seven of nine at +1 within 0.6, but none of 13 deeper forms. With electrons kept at the defect, 39 levels moved by 0.05 eV (root mean square; 4% of that gap), and 81 formation energies by 0.06, but 20 others, in which more than five atoms move over 0.5 Å, by 0.18 (15%). At the same structures, 16 r²SCAN levels differed in VASP by 0.04 eV, and 40 formation energies by 0.07 (root mean squares; 3 and 5% of the gap). From each method's conduction edge, 29 levels lay on average 0.57 eV higher in r²SCAN than in the RPA with G₀W₀'s edge, and 0.40 higher in HSE06 (19 and 14% of G₀W₀'s gap). DD-PBE0's and HISS's differed from the RPA's by 2 and 5% of it (root mean squares), though their gaps are 17% wider. Those tests were made before starts that rearrange the film were added at −1. With about twice the starts, that form's energy then stayed within 0.05 eV at 11 of 16 sites, fell at two, by up to 0.7 eV (about half of r²SCAN's gap), and rose at three, by up to 0.5. In cells eight times as large, 20 forms with two electrons trapped beside one H were relaxed again too. Five of the nine whose filled level lay over r²SCAN's conduction edge or within 0.3 eV of it gave them to the band, but none of 11 deeper ones. With their electrons kept, their levels moved by 0.05 eV (root mean square; 3% of r²SCAN's gap). ", "lab_check": "We found no measured thermodynamic level or formation energy of this defect in an amorphous film, so those and their trends with composition are unchecked. In crystalline ZnO, r²SCAN makes H on an O site a shallow donor, as is observed. Five of hydrogen's harmonic wavenumbers in crystalline ZnO and In₂O₃ were 5.3% from measured ones in r²SCAN (root mean square, with the stretches' anharmonicity taken out), which just misses our bar of 5%. This defect's two were 8% low and 5% high. HSE06's gap of amorphous InGaZnO₄ is 21% under measured ones, and DD-PBE0's and HISS's are 8 to 9% over.", "cell": {"atoms": "In48 Zn24 O96", "side_Å": 13.01, "film's_density_g/cm³": 6.48}, "site": "cell 6, site 77 (InZn2), an O that was chosen at random, apart from its cell's others", "that_O_in_the_perfect_film": {"its_metals_(and_how_many_O_each_has)": "Zn at 1.87 Å (4 O), In at 2.04 Å (5 O), Zn at 2.05 Å (5 O)", "Bader_charge_e": -1.27, "electron's_potential_energy_over_the_mean_at_O_eV": 0.33, "atoms_within_3.5_Å_xyz": "O 0.00 0.00 0.00; Zn 0.28 -1.59 0.94; In -1.08 1.70 0.27; Zn 1.67 0.46 -1.10; O 0.55 0.55 -2.77; O 2.11 -1.56 -1.35; O -2.90 0.53 0.43; O 2.52 1.75 0.05; O -1.94 1.75 -1.70; In -2.75 -0.29 -1.65; O -1.22 -1.97 2.38; O 2.05 -2.41 1.35"}, "cell's_gap_eV": {"r²SCAN": 0.78, "HSE06": 1.84, "DD-PBE0": 2.48, "HISS": 2.74, "HSE06, relaxed": 1.9}, "calculated_static_permittivity_in_the_correction": 14.2, "charges": [{"charge": "+1", "starting_structures": "28", "hydrogen_is": "H on metal", "hydrogen": [{"nearest_O_Å": 2.655, "its_metals": "Zn at 1.79 Å (3 O), In at 1.87 Å (4 O)", "Bader_charge_e": -0.43}], "from_the_chosen_site_Å": 0.46, "film's_change": {"furthest_move": "Zn by 1.53 Å", "move_over_0.5_Å": "3 Zn, 1 O and 1 In", "bonds_broken": "3 In–O and 3 Zn–O", "bonds_made": "4 Zn–O"}, "atoms_within_3.5_Å_xyz": "H 0.00 0.00 0.00; Zn 1.69 -0.56 0.21; In -0.91 1.63 -0.04; O 2.30 1.32 0.05; O -2.75 0.59 0.09; Zn 2.20 1.02 -1.82; O 2.29 -1.08 -1.69; O -1.79 1.81 -2.04; O -0.05 0.69 3.20; O -1.33 -1.98 2.28; In -2.84 -1.15 1.23; O 2.22 -2.29 0.85; O 0.77 0.88 -3.11; O 0.17 3.37 -0.34; In -2.80 -0.19 -1.99", "H's_wavenumbers_cm⁻¹": [1392, 849, 508], "formation_energy_eV": {"r²SCAN": 2.1, "HSE06": 2.04, "DD-PBE0": 2.33, "HISS": 2.6, "HSE06, relaxed": 2.05}, "of_which_the_images'_correction_in_r²SCAN_eV": 0.05, "a_lower_form_one_hop_away": {"hop": "from H on metal to a hydroxyl", "barrier_in_r²SCAN_eV": 0.89, "formation_energy_eV": {"r²SCAN": 1.72, "HSE06": 1.6, "DD-PBE0": 1.9, "HISS": 2.34, "HSE06, relaxed": 1.62}}, "to_add_for_a_free_energy_eV": {"for its H, against 0.05 bar of H₂": {"100 °C": 0.28}, "note": "Those two gases can't be in equilibrium together. In H₂, water sets a far lower potential for O, which wasn't calculated."}}, {"charge": "0", "starting_structures": "11, of which 6 gave electrons to the conduction band", "hydrogen_is": "H on metal", "hydrogen": [{"nearest_O_Å": 2.648, "its_metals": "Zn at 1.72 Å (3 O), In at 1.87 Å (3 O)", "Bader_charge_e": -0.38}], "trapped_electrons": {"of_the_highest_filled_level": "In with 4 O has 18% (and gains 0.34 e), In with 3 O has 15% (and gains 0.44 e)", "closest_of_those_metals": "In–In at 3.26 Å, against 3.70 in the perfect film"}, "from_the_chosen_site_Å": 1.05, "film's_change": {"furthest_move": "O by 3.28 Å", "move_over_0.5_Å": "4 O, 3 Zn and 1 In", "bonds_broken": "7 In–O and 3 Zn–O", "bonds_made": "4 In–O and 3 Zn–O"}, "trapped_electrons'_Kohn–Sham_level_eV": {"r²SCAN": -0.24, "HSE06": -0.78, "DD-PBE0": -1.41, "HISS": -1.36, "HSE06, relaxed": -0.7}, "formation_energy_eV": {"r²SCAN": 4.68, "HSE06": 4.64, "DD-PBE0": 4.64, "HISS": 5.05, "HSE06, relaxed": 4.62}}, {"charge": "−1", "starting_structures": "111, of which 79 gave electrons to the conduction band, 1 trapped their charge elsewhere in the film and 5 went to another place or bonding", "hydrogen_is": "H on metal", "hydrogen": [{"nearest_O_Å": 2.77, "its_metals": "Zn at 1.82 Å (4 O), In at 1.86 Å (4 O)", "Bader_charge_e": -0.43}], "trapped_electrons": {"of_the_highest_filled_level": "In with 3 O has 25% (and gains 0.80 e), Zn with 3 O has 13% (and gains 0.23 e)", "closest_of_those_metals": "In–Zn at 2.64 Å, against 3.42 in the perfect film"}, "from_the_chosen_site_Å": 0.41, "film's_change": {"furthest_move": "O by 1.34 Å", "move_over_0.5_Å": "3 O and 3 Zn", "bonds_broken": "4 In–O and 3 Zn–O", "bonds_made": "2 In–O and 4 Zn–O"}, "atoms_within_3.5_Å_xyz": "H 0.00 0.00 0.00; Zn 0.84 -1.60 0.24; In -1.11 1.50 -0.02; Zn 1.86 0.75 -1.77; O 1.81 -1.21 -1.71; O -2.93 0.41 0.14; O 0.11 -2.14 2.07; O 2.57 1.76 -0.35; O -0.29 0.62 3.14; O -0.03 3.24 -0.35; O 0.47 0.76 -3.15; O -2.03 1.71 -2.00; In -2.92 -1.44 1.28", "H's_wavenumbers_cm⁻¹": [1408, 643, 537], "trapped_electrons'_Kohn–Sham_level_eV": {"r²SCAN": 0.11, "HSE06": -0.38, "DD-PBE0": -1.0, "HISS": -0.82, "HSE06, relaxed": -0.55}, "formation_energy_eV": {"r²SCAN": 4.41, "HSE06": 3.9, "DD-PBE0": 3.63, "HISS": 3.79, "HSE06, relaxed": 3.85}, "of_which_the_images'_correction_in_r²SCAN_eV": 0.11, "to_add_for_a_free_energy_eV": {"note": "Those two gases can't be in equilibrium together. In H₂, water sets a far lower potential for O, which wasn't calculated."}}], "level_(+1/−1)_from_the_conduction_edge_eV": {"r²SCAN": 1.15, "HSE06": 0.93, "DD-PBE0": 0.65, "HISS": 0.6, "HSE06, relaxed": 0.9}, "that_level_with_the_lower_forms_one_hop_away_eV": {"r²SCAN": 1.34, "HSE06": 1.15, "DD-PBE0": 0.87, "HISS": 0.73, "HSE06, relaxed": 1.12}, "stable_charge_at_the_conduction_edge,_before_any_hop": {"r²SCAN": "+1", "HSE06": "+1", "DD-PBE0": "+1", "HISS": "+1", "HSE06, relaxed": "+1"}, "those_methods_agree_on_it": true, "formation_energy_of_this_site's_vacancy_with_no_H,_before_any_settling_elsewhere,_by_charge_eV": {"+2": {"r²SCAN": 3.24, "HSE06": 3.37, "DD-PBE0": 3.96, "HISS": 4.45, "HSE06, relaxed": 3.39}, "0": {"r²SCAN": 2.87, "HSE06": 2.51, "DD-PBE0": 2.52, "HISS": 2.78, "HSE06, relaxed": 2.49}}, "energy_of_filling_it_from_H₂,_for_each_H,_with_electrons_at_the_conduction_edge_eV": {"from charge 0 to +1": {"r²SCAN": -0.76, "HSE06": -0.46, "DD-PBE0": -0.19, "HISS": -0.18, "HSE06, relaxed": -0.43}, "from charge +2 to +1": {"r²SCAN": -1.14, "HSE06": -1.32, "DD-PBE0": -1.62, "HISS": -1.85, "HSE06, relaxed": -1.33}}, "notes": ["At charge 0, in r²SCAN, the highest filled level lies over the conduction edge or within 0.6 eV of it, so in a larger cell the band may take its electrons.", "At charge 0, the program warns of unconfirmed_state in HSE06 and DD-PBE0.", "At charge −1, in r²SCAN, the highest filled level lies over the conduction edge or within 0.3 eV of it, so in a larger cell the band may take its electrons."], "note_on_the_runs": "A run of rough relaxations has up to four, with the time of all and the steps of the longest.", "run_times": ["rough r²SCAN relaxations of a search, in our DFT code, 80 runs (168 atoms): 49 to 2,419 s each on 4 vCPUs (AMD EPYC, AMD EPYC 9755, Intel Xeon).", "relaxations with a learned potential, and not DFT, 2 runs (168 atoms): 4 to 7 s each on one shared H100.", "rough r²SCAN relaxations of a search, in our DFT code, 6 runs (168 atoms): 350 to 560 s each on 8 vCPUs (AMD EPYC, Intel Xeon).", "r²SCAN relaxation and single point, in our DFT code, 5 runs (168 atoms): 157 to 482 s each on 8 vCPUs (AMD EPYC, AMD EPYC 9755, Intel Xeon).", "single points in HSE06, DD-PBE0, HISS, with the search for lower states, in our DFT code, 4 runs (168 atoms): 45 to 194 s each on one H100.", "HSE06 relaxation and single point, in our DFT code, 4 runs (168 atoms): 23 to 77 s each on one H100.", "r²SCAN force constants by finite differences, in our DFT code, 3 runs (168 atoms): 188 to 320 s each on 8 vCPUs (AMD EPYC, AMD EPYC 9755).", "the molecule O₂ in each method, in our DFT code (2 atoms): 246 s on 8 vCPUs (AMD EPYC).", "the molecule H₂ in each method, in our DFT code (2 atoms): 141 s on 8 vCPUs (AMD EPYC).", "single points in HSE06, DD-PBE0, HISS, with the search for lower states, in our DFT code (168 atoms): 42 s on one H200.", "HSE06 relaxation and single point, in our DFT code (168 atoms): 20 s on one H200.", "single points in r²SCAN, HSE06, DD-PBE0, HISS, with the search for lower states, in our DFT code (168 atoms): 130 s on one H200.", "single points in HSE06, with the search for lower states, in our DFT code (168 atoms): 42 s on one H100."]}